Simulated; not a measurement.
{"formula": "Ca3Al2As4", "space_group": "C2/c", "property": "Seebeck coefficient against doping and temperature", "of": {"carriers": "holes"}, "method": {"name": "Boltzmann equation at a constant relaxation time, on r²SCAN's bands with spin–orbit coupling", "program": "The DFT code and BoltzTraP2 26.3.1", "known_error": "In our only tests with gaps over 1 eV in r²SCAN, on three oxides and TiCoSb, whose gaps reach 2.2 eV, it fell short of all 14 measured coefficients, typically by a third."}, "notes": ["BoltzTraP2 interpolated the bands from 203 k-points that symmetry leaves distinct, and misses further points near the edges by about 4 meV.", "Each mass is that of one parabolic band with as many holes and the same conductivity or Seebeck coefficient.", "The values without an axis are for grains of all orientations side by side. In so low a symmetry the axes are the conductivity's principal ones, which are found anew at each doping and temperature.", "While one sign of carrier conducts, the coefficient depends on how the relaxation time changes with energy, and not on its length. The second set of values has scattering in proportion to the density of states, which in doped crystals missed measurements by more, nearly always falling short, and sometimes had the wrong sign.", "The highest power factor is sought among the dopings of 10¹⁷ to 10²¹ per cm³ that give the coefficient the carriers' own sign, and leave the Fermi level within 0.5 eV of the gap.", "Doping only moves the Fermi level in the static crystal's bands, which is crude at 10²¹ per cm³. Phonon drag and polarons are left out, and whether the crystal can be so doped or so heated isn't calculated.", "The remaining notes are on the crystal's structure and ground state.", "The gap in r²SCAN is typically 20 to 30% too narrow, by our tests."], "caution": "Some of these results are doubtful; see the notes after them.", "values": {"net_doping_per_cm3": [1e+18, 1e+19, 1e+20, 1e+21], "seebeck_coefficient_microvolt_per_K": {"300 K": [371, 186, 61, null], "600 K": [471, 278, 116, 37], "900 K": [535, 339, 163, 57]}, "seebeck_coefficient_with_scattering_by_density_of_states_microvolt_per_K": {"300 K": [310, 131, 22, null], "600 K": [403, 211, 55, -25], "900 K": [460, 264, 89, -24]}, "seebeck_coefficient_by_axis_microvolt_per_K": {"best conducting": {"300 K": [370, 184, 57, null], "600 K": [466, 272, 109, 34], "900 K": [526, 330, 153, 49]}, "second": {"300 K": [376, 191, 68, null], "600 K": [482, 289, 129, 30], "900 K": [548, 353, 177, 52]}, "third": {"300 K": [372, 187, 65, null], "600 K": [477, 284, 126, 54], "900 K": [548, 353, 180, 80]}}, "conductivity_over_relaxation_time_1e18_per_ohm_m_s": {"300 K": [0.081, 0.77, 6.0, null], "600 K": [0.068, 0.66, 5.5, 27], "900 K": [0.057, 0.56, 4.9, 25]}, "conductivity_over_relaxation_time_by_axis_1e18_per_ohm_m_s": {"best conducting": {"300 K": [0.16, 1.5, 11, null], "600 K": [0.13, 1.2, 9.9, 40], "900 K": [0.1, 1.0, 8.6, 38]}, "second": {"300 K": [0.049, 0.47, 4.0, null], "600 K": [0.044, 0.43, 3.8, 23], "900 K": [0.039, 0.38, 3.5, 21]}, "third": {"300 K": [0.037, 0.36, 2.8, null], "600 K": [0.032, 0.31, 2.7, 18], "900 K": [0.028, 0.28, 2.5, 17]}}, "undoped_seebeck_coefficient_microvolt_per_K": {"900 K": 296}, "undoped_seebeck_coefficient_with_scattering_by_density_of_states_microvolt_per_K": {"900 K": 706}, "undoped_seebeck_coefficient_by_axis_microvolt_per_K": {"best conducting": {"900 K": 450}, "second": {"900 K": 187}, "third": {"900 K": 15}}, "undoped_conductivity_over_relaxation_time_1e18_per_ohm_m_s": {"900 K": 0.00097}, "undoped_conductivity_over_relaxation_time_by_axis_1e18_per_ohm_m_s": {"best conducting": {"900 K": 0.0016}, "second": {"900 K": 0.00072}, "third": {"900 K": 0.00059}}, "undoped_carriers_of_each_sign_per_cm3": {"900 K": 1.2e+16}, "fermi_level_below_the_valence_band_top_eV": {"300 K": [-0.05, 0.03, 0.17, null], "600 K": [-0.15, -0.03, 0.14, 0.49], "900 K": [-0.29, -0.11, 0.11, 0.46]}, "conductivity_mass_in_electron_masses": {"300 K": [0.35, 0.36, 0.47, null], "600 K": [0.42, 0.43, 0.51, 1.0], "900 K": [0.5, 0.5, 0.58, 1.1]}, "seebeck_mass_in_electron_masses": {"300 K": [0.39, 0.39, 0.45, null], "600 K": [0.42, 0.43, 0.47, 0.63], "900 K": [0.46, 0.46, 0.5, 0.64]}, "highest_power_factor_over_relaxation_time_1e10_W_per_m_K2_s": {"300 K": 2.8, "600 K": 7.6, "900 K": 13}, "doping_at_that_power_factor_per_cm3": {"300 K": 2e+19, "600 K": 7e+19, "900 K": 1e+20}, "seebeck_coefficient_at_that_power_factor_microvolt_per_K": {"300 K": 136, "600 K": 141, "900 K": 144}, "gap_of_these_bands_eV": 1.42}, "structure": {"cell": {"a": 12.982, "b": 10.108, "c": 6.636, "beta": 90.79}, "sites": [["Ca", "4e", 0, 0.0988, 0.25], ["Ca", "8f", 0.1214, 0.372, 0.9758], ["Al", "8f", 0.2038, 0.1241, 0.5891], ["As", "8f", 0.1115, 0.3294, 0.4763], ["As", "8f", 0.1544, 0.088, 0.9381]], "relaxed_in": "r²SCAN", "starting_structure": "a calculated one from the Materials Project"}, "ground_state": {"method": "r²SCAN", "program": "dft", "energy_above_hull_meV_per_atom": 0, "magnetic_order": "none"}, "notes_on_the_results": {"notes": ["The bands have a gap of 1.42 eV, against a gap of 1.44 eV without spin–orbit coupling.", "Within 0.3 eV of their top, the valence bands have maxima at Γ (one valley).", "The undoped values hang on the gap, and the coefficient above all on the assumption that electrons and holes have the same relaxation time. At 900 K they hold only for a perfect crystal, since a real one's defects can outnumber so few carriers. At 300 and 600 K the gap is too wide for the sums to give them.", "A null Seebeck coefficient at one doping is where the Fermi level would lie over 0.5 eV beyond the gap, which wasn't calculated."]}, "run_times": {"this_property": ["r²SCAN+SOC single point with band energies, 3 runs (18 atoms, 24 k-points): from 45 s (bands at 30 k-points) to 2.1 min (bands at 117 k-points) on 16 vCPUs (AMD EPYC), summing to 4.3 min.", "BoltzTraP2, band interpolation and Boltzmann transport (18 atoms, 12 bands, 203 irreducible k-points): 3 s on 4 vCPUs (Intel Xeon).", "BoltzTraP2, band interpolation and search for valleys (18 atoms, 12 bands, 203 irreducible k-points): 2 s on 4 vCPUs (Intel Xeon).", "Together these used 69 vCPU-minutes."]}}